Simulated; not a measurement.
{"formula": "NiSc7Br12", "space_group": "R-3", "property": "Bader charges", "method": {"name": "r²SCAN+rVV10, with Bader's analysis of the density", "program": "our DFT code", "known_error": "In our tests on over 100 crystals, our DFT code's and VASP's mean charges of an element differed by 0.01 e in the median, and by about 0.3 e at most, in perchlorates, where our DFT code's match a calculation with all the electrons."}, "notes": ["A Bader charge is not an oxidation state: in a salt it's usually smaller, and in an alloy it also counts how the atoms share the space.", "Our own script averages the atoms' charges, and gives any maximum of the density on a bond between two like atoms of a non-metal or metalloid to those atoms.", "The remaining notes are on the crystal's structure and ground state.", "Without a U, the gap in r²SCAN+rVV10 of a compound with moments on an open d shell can be several times too narrow.", "r²SCAN+rVV10 can choose the wrong magnetic order, or give one to a crystal that really has none."], "caution": "The crystal's structure or ground state is in some doubt; see the notes after the results.", "structure": {"cell": {"a": 13.79, "c": 9.422}, "sites": [["Ni", "3a", 0, 0, 0], ["Sc", "3b", 0, 0, 0.5], ["Sc", "18f", 0.0451, 0.1616, 0.8521], ["Br", "18f", 0.0213, 0.5861, 0.6607], ["Br", "18f", 0.0518, 0.1815, 0.3364]], "relaxed_in": "r²SCAN+rVV10", "starting_structure": "a calculated one from the Materials Project"}, "values": {"mean_charges_e": {"Ni": -2.66, "Sc": 1.64, "Br": -0.74}, "mean_basin_volumes_Å3": {"Ni": 27.7, "Sc": 11.6, "Br": 34.0}}, "ground_state": {"method": "r²SCAN+rVV10", "program": "our DFT code", "energy_above_hull_meV_per_atom": 0, "magnetic_order": "ferromagnetic", "kind_of_order_is_decided_in_this_method": false}, "notes_on_the_results": {"notes": ["The remaining notes are on the crystal's structure and ground state.", "The magnetic order is undecided, since the lowest states are too close to rank with confidence. The spins lie 8.6 Å or more apart and hardly couple, so they would be paramagnetic at all but the lowest temperatures."]}, "run_times": {"this_property": ["Our DFT code, r²SCAN+rVV10 single point with Bader charges (20 atoms, 128 k-points, spin-polarised): 59 s on 16 vCPUs (AMD EPYC)."]}}